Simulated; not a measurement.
{"formula": "KCN", "space_group": "Cc", "property": "elastic stiffness", "method": {"name": "r²SCAN, from the stresses under strains of about 1% with the atoms relaxed, at 0 K", "program": "dft", "known_error": "In our tests of r²SCAN on semiconductors and insulators without moments, the bulk modulus was typically 6% from the measured one (167 crystals), and the shear modulus 4%, mostly too high (57)."}, "notes": ["The constants are the independent ones, in Voigt's notation, with x along a and y in the plane of a and b.", "The first three moduli are a polycrystal's, as Hill's means of Reuss's and Voigt's bounds, and they give the sound speeds and the Debye temperature. The hydrostatic bulk modulus is a single crystal's, in the limit of zero pressure. The minimum conductivity is Cahill's estimate of what vibrations alone would carry in the same solid fully disordered, at high temperature, and isn't the crystal's.", "An elastically stable crystal can still have unstable vibrations.", "The remaining notes are on the crystal's structure and ground state.", "The gap in r²SCAN is typically 20 to 30% too narrow, by our tests."], "caution": "Some of these results are doubtful; see the notes after them.", "values": {"bulk_modulus_GPa": 16.5, "shear_modulus_GPa": 4.0, "young_modulus_GPa": 11.0, "poisson_ratio": 0.39, "elastically_stable": true, "elastic_constants_GPa": {"C11": 23.1, "C12": 11.0, "C13": 10.3, "C22": 23.8, "C23": 20.8, "C33": 21.4, "C44": 15.4, "C55": 4.9, "C66": 2.3, "C15": -1.1, "C25": 3.5, "C35": 2.8, "C46": 4.8}, "density_g_per_cm3": 1.6, "hydrostatic_bulk_modulus_GPa": 16.0, "bulk_modulus_bounds_GPa": [16.0, 16.9], "shear_modulus_bounds_GPa": [1.7, 6.3], "universal_anisotropy_index": 14, "bulk_over_shear_modulus": 4.15, "young_moduli_along_x_y_z_GPa": [16.2, 3.3, 3.2], "linear_compressibilities_along_x_y_z_per_TPa": [26.3, 3.89, 32.3], "longitudinal_sound_speed_km_per_s": 3.69, "transverse_sound_speed_km_per_s": 1.58, "mean_sound_speed_km_per_s": 1.78, "debye_temperature_K": 188, "minimum_lattice_thermal_conductivity_W_per_m_K": 0.48}, "measured": ["Measured on KCN (NaCl type, Fm-3m): Debye temperature 123 K (from elastic constants).", "Measured on KCN (NaCl structure, Fm-3m): Debye temperature 123 K (from elastic constants, from measured elastic constants).", "Measured on KCN (cubic, Fm-3m): bulk modulus 14.3 GPa (single crystal, 298 K, derived from single-crystal elastic constants).", "Measured on KCN (NaCl type, Fm-3m): bulk modulus 14.3 GPa.", "Measured on KCN (Fm-3m): density 1520 kg/m³ (289 K).", "Measured on KCN (cubic, Fm-3m): density 1.52 g/cm³ (298 K).", "Measured on KCN (cubic, Fm-3m): density 1.55 g/cm³ (298 K)."], "structure": {"cell": {"a": 7.413, "b": 4.648, "c": 8.294, "beta": 108.94}, "sites": [["K", "4a", 0, 0.1926, 0], ["C", "4a", 0.2288, 0.3247, 0.7086], ["N", "4a", 0.2666, 0.146, 0.8134]], "relaxed_in": "r²SCAN", "starting_structure": "a calculated one from the Materials Project"}, "ground_state": {"method": "r²SCAN", "program": "dft", "energy_above_hull_meV_per_atom": 123, "magnetic_order": "none"}, "notes_on_the_results": {"notes": ["The crystal is so anisotropic that its polycrystal's shear modulus, and what follows from that, is only a rough guide."]}, "run_times": {"this_property": ["r²SCAN relaxation in a fixed cell for the elastic constants, 6 runs (6 atoms, 147 k-points): from 5 s (1 step) to 26 s (6 steps) on 4 vCPUs, summing to 69 s.", "r²SCAN relaxation in a fixed cell for the elastic constants, 3 runs (6 atoms, 147 k-points, 5 steps): 9 to 14 s each on 16 vCPUs (AMD EPYC), summing to 35 s.", "Together these used 14 vCPU-minutes."]}}